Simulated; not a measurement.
{"formula": "RbNa2BN2", "space_group": "I4/mmm", "property": "band gap", "method": {"name": "HSE06, without phonons or spin–orbit coupling, but for the values that name the coupling", "program": "dft", "known_error": "In our tests on 150 semiconductors to which it gave 1 to 4 eV, HSE06 missed the measured gap by 0.3 eV on average, and was up to about 1 eV too narrow in ionic ones."}, "notes": ["Coordinates of k are in the reciprocal axes of the conventional cell."], "structure": {"cell": {"a": 4.344, "c": 10.003}, "sites": [["Rb", "2a", 0, 0, 0], ["Na", "4d", 0, 0.5, 0.25], ["B", "2b", 0, 0, 0.5], ["N", "4e", 0, 0, 0.3655]], "relaxed_in": "r²SCAN", "starting_structure": "a calculated one, made by putting other elements into a structure from the Materials Project or the Crystallography Open Database and relaxing it with the learned potential PET-OMat"}, "values": {"band_gap_eV": 3.19, "gap_type": "indirect", "valence_top_at": "zone-boundary point k = (0, 0, 1)", "conduction_bottom_at": "Γ", "least_direct_gap_eV": 3.69, "least_direct_gap_at": "Γ", "band_gap_with_spin_orbit_eV": 3.19}, "ground_state": {"method": "r²SCAN", "program": "dft", "energy_above_hull_meV_per_atom": 0, "band_gap_eV": 2.58, "magnetic_order": "none"}, "notes_on_the_results": {"notes": ["Spin–orbit coupling doesn't change the gap in r²SCAN on this structure, and so is taken not to change HSE06's."]}, "run_times": {"this_property": ["HSE06 single point with band energies (6 atoms, 147 k-points, bands at 4 k-points): 5 s on 16 vCPUs (AMD EPYC).", "r²SCAN+SOC single point with band energies (6 atoms, 128 k-points, with a search for the band edges over many further k-points): 3 s on 16 vCPUs (AMD EPYC).", "Together these used 2.1 vCPU-minutes.", "Of these, the runs added for a study of the band edges with spin–orbit coupling (methods run: r²SCAN+SOC) used 48 vCPU-seconds.", "A calculation may also rest on runs that weren't added for it."]}}